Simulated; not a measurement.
{"formula": "IrAgZn4", "space_group": "C2/m", "property": "optical response and colour of a metal", "method": {"name": "r²SCAN", "program": "dft", "known_error": "In our tests on 21 metals, its reflectance near 633 nm missed the measured one by 4 percentage points in the median, but by 19 to 28 in copper, TiN and AuAl₂, and in an earlier test by 38 in VN."}, "notes": ["The spectrum is that of independent particles, without local fields or spin–orbit coupling. The free electrons' damping isn't calculated, but taken as 0.1 eV. The transitions between bands are smeared by 0.1 eV, and their lifetimes, which would smooth peaks and dips, are left out.", "A reflectance is a flat surface's at normal incidence, and the colour is that of its mirror reflection in daylight. They and ε are means over polarisations. The film is free-standing and has that mean ε, and the sunlight is AM1.5G. The sphere is far smaller than the wavelength, and a value for a range is a mean over photon energy.", "The lowest plasmon is taken as the first energy at which ε₁ rises through zero with an ε₂ under 2, or under 5 if that zero is sharp. The strongest peak of energy loss can lie far higher. Over 8 eV ε₁ often grazes zero, so the plasmon can be many eV wide, and another zero could have counted. Its energy hasn't been tested against measurement."], "values": {"unscreened_plasma_energy_of_free_electrons_eV": 6.35, "least_unscreened_plasma_energy_over_polarisations_eV": 5.84, "polarisation_of_plasmon_and_onset": "in the direction in which the crystal conducts best", "lowest_plasmon_eV": 13.43, "interband_onset_eV": null, "reflectance_percent": {"450 nm": 51, "550 nm": 50, "633 nm": 61, "650 nm": 62}, "permittivity_at_633_nm": {"ε1": -7.5, "ε2": 13}, "interband_ε2": {"0.5 eV": 37, "0.75 eV": 42, "1 eV": 36, "1.25 eV": 25, "1.5 eV": 18, "2 eV": 12, "3 eV": 12, "5 eV": 8.5}, "plasmonic_quality_−ε1/ε2_at_633_nm": 0.56, "colour_CIELAB": {"L*": 77, "a*": 6, "b*": 2, "C*": 6}, "sunlight_absorbed_by_an_opaque_piece_percent": 35, "daylight_through_a_10_nm_film_percent": 33, "width_of_hyperbolic_range_eV": 0.0, "absorption_of_a_small_sphere_in_water_um2_per_um3": {"400 to 700 nm": 18, "700 to 1350 nm": 5.1}, "mean_interband_ε2_from_800_to_2500_nm": 32}, "structure": {"cell": {"a": 9.164, "b": 2.912, "c": 6.987, "beta": 112.37}, "sites": [["Ir", "2a", 0, 0, 0], ["Ag", "2c", 0, 0, 0.5], ["Zn", "4i", 0.332, 0, 0.6803], ["Zn", "4i", 0.335, 0, 0.1548]], "relaxed_in": "r²SCAN", "starting_structure": "a calculated one from the Alexandria database"}, "ground_state": {"method": "r²SCAN", "program": "dft", "energy_above_hull_meV_per_atom": 83, "magnetic_order": "none"}, "notes_on_the_results": {"notes": ["The free electrons' plasma energy is 6.35 eV (6.9 at 45° from a, 6.3 at 23° from c and 5.8 along b). The plasmon is given for light polarised in the direction in which the crystal conducts best. With the transitions between bands, the lowest plasmon lies at 13.43 eV, where that polarisation's ε₁ rises through zero and ε₂, with the free electrons' part, is 1.6.", "For light polarised in the direction in which the crystal conducts best, the ε₂ of the transitions between bands is already over 1 at 0.3 eV, the lowest energy that is looked at, so no onset is given. A clear window, in which it stays under 1 just above the plasmon, is looked for only where the plasmon lies under 5 eV.", "At 633 nm, by axis, ε is −14 + 16i at 10° from c, −8.7 + 11i at 32° from a and 0.51 + 13i along b. Depending on the polarisation, the reflectance runs from 46 to 71%, a contrast of 25 points.", "The absorption of a small sphere of it in water has no strong, clear peak between 0.5 and 5 eV, but rises to 63 μm² per μm³ by 5 eV. The sphere's plasmon needs ε₁ near −3.5 and a small ε₂.", "From 1.91 eV to 3.32 eV, ε₁ is negative for one polarisation and positive for another, and that is the widest of several such stretches. But to count as hyperbolic it has to be larger in size than ε₂ in both, and no such range is 0.05 eV wide. Within that stretch it comes nearest at 2.32 eV, where ε is −6.5 + 14i along c and 5.2 + 13i along b."]}, "run_times": {"this_property": ["r²SCAN single point with independent-particle optics (6 atoms, 735 k-points, 76 bands, k·p interpolation between the k-points): 1.7 min on 4 vCPUs (AMD EPYC)."]}}